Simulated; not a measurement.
{"formula": "Ti2FePtSb2", "space_group": "I-42d", "property": "point defect", "of": {"defect": "Se on Sb's site"}, "method": {"name": "r²SCAN supercell at one k-point, searched from several starting structures in PBEsol, corrected for its size, and set against HSE06's band edges", "program": "VASP 6.6.1, with our DFT code for the band edges and the permittivity, and pydefect 0.10.1 for the correction"}, "notes": ["Charges from +1 to −1 were calculated, in a supercell of 60 atoms whose images lie 11.3 Å apart. There, at one mean-value k-point, away from Γ, VASP relaxed ten defect structures with PBEsol, and then, with r²SCAN, the best at each charge that the defect held. A relaxation stops, often at its first step in the second functional, once it is predicted to gain under 4 meV more in the first or 8 meV in the second, and that gain is counted. One that runs out of steps may have up to 50 meV left. The size correction (after Kumagai and Oba) uses a static permittivity of 32 to 34 by axis.", "Only the nearest neighbours are listed, so longer bonds may be left out. HSE06 may make the gap of a non-magnetic compound of Fe far too wide, as it does pyrite's by over 1 eV, so levels may lie nearer one edge or both than is given. The edges' error also passes into the formation energies of charged states, and of those with a shallow or localised carrier."], "caution": "Some of these results are doubtful; see the notes after them.", "values": {"host_band_gap_eV": 1.59, "stable_charges": [1, 0], "further_charges_may_be_stable": true, "transition_levels": [{"charges": "+1/0", "above_valence_band_eV": 1.51, "below_conduction_band_eV": 0.08}], "formation_energy_with_fermi_level_at_valence_band_top_eV": {"+1": 0.89, "0": 2.4}, "formation_energy_with_fermi_level_in_mid_gap_eV": 1.68, "growth_for_these_energies": {"favours_the_defect": "most", "chemical_potentials_from_elements_at_0_K_eV": {"Se": -1.72, "Sb": -0.63}, "in_equilibrium_with": ["elemental Fe", "solid Ti₃Pt₄Sb₄ from OQMD", "solid TiPt from the Materials Project", "solid Ti₃Se₄ from the Materials Project"]}, "unpaired_electrons": {"+1": 0, "0": 1}}, "structure": {"cell": {"a": 6.056, "c": 11.966}, "sites": [["Ti", "8d", 0.2374, 0.25, 0.125], ["Fe", "4a", 0, 0, 0], ["Pt", "4b", 0, 0, 0.5], ["Sb", "8d", 0.769, 0.25, 0.125]], "relaxed_in": "r²SCAN", "starting_structure": "a calculated one from the Open Quantum Materials Database"}, "ground_state": {"method": "r²SCAN", "program": "our DFT code", "energy_above_hull_meV_per_atom": 0, "magnetic_order": "none"}, "notes_on_the_results": {"notes": ["Aligned by the mean electrostatic potential, HSE06's valence-band top lies 0.26 eV below r²SCAN's, and its conduction-band bottom 0.29 eV above r²SCAN's, whose gap is 1.05 eV with the supercell's settings. These values leave out spin–orbit coupling, which narrows the ground state's gap by 0.05 eV. Unless it is said below, a deep level stays put while those edges move, so its depth changes by that edge's shift.", "At a charge of 0 the electron has a wide orbital made of the band's own states, so that electron's energy is counted from the conduction-band bottom, and moves with it from r²SCAN to HSE06.", "At a charge of +1, it has 2 Fe at 2.41 Å, 2 Pt at 2.69 Å and 5 Ti at 2.74 to 3.02 Å, where Sb had 2 Fe at 2.55 Å, 2 Pt at 2.68 Å and 5 Ti at 2.84 to 3.03 Å. At a charge of 0, with one unpaired electron and 41% of the atoms' spin on two Ti and two Fe, it has 2 Fe at 2.41 Å, 5 Ti at 2.71 to 3.03 Å and 2 Pt at 2.71 Å, where Sb had 2 Fe at 2.55 Å, 2 Pt at 2.68 Å and 5 Ti at 2.84 to 3.03 Å.", "This method has missed carriers that trap themselves on low-spin Co in its oxides, so it may miss one on Fe and Pt here, and a level near a band edge may in truth be deeper. At a charge of −1 the extra electrons spread widely from each of the search's usual starting structures that settled in PBEsol, whose conduction band lies too low. So four distorted starting structures were relaxed again at a k-point where that band lies 0.16 eV higher. None gave a settled structure with those electrons localised in the gap. A DX centre isn't ruled out.", "With the Fermi level at the valence-band top, the formation energy is 4.15 eV at a charge of −1. By these runs that charge is never stable, and in a larger cell the defect may not keep it.", "The remaining notes are on the crystal's structure and ground state.", "Without spin–orbit coupling, a narrow gap in r²SCAN of a compound of Sb, Te, Hg or Tl can be too wide as well as too narrow."], "on_the_method": {"known_error": "Twenty donors' levels were 0.15 eV from measured ones on average, but the seven deeper than 0.1 eV were 0.4 off and the worst 1.4; formation energies were 0.5 eV off for Schottky and Frenkel pairs, nearly all in halides, and a like calculation of neutral oxygen vacancies was 0.8 eV off."}}, "run_times": {"this_property": ["Our DFT code, r²SCAN single point (12 atoms, 75 k-points): 9 s on 4 vCPUs (AMD EPYC).", "Our DFT code, HSE06 single point with band energies (12 atoms, 75 k-points, bands at 4 k-points): 1.8 min on 16 vCPUs (AMD EPYC).", "Our DFT code, r²SCAN single point with band energies (12 atoms, 5×5×5 k-mesh, bands at 4 k-points): 9 s on 4 vCPUs (AMD EPYC).", "Our DFT code, r²SCAN DFPT Γ-point phonons, permittivity and Born charges with their ground state (12 atoms, 5×5×5 k-mesh, further k-points of its own for the field's response): 55 s on 16 vCPUs (AMD EPYC).", "pydefect, finite-size charge corrections, 10 runs: 2 to 3 s each on 4 vCPUs (AMD EPYC), summing to 22 s.", "Its runs, timed or not, include those on the perfect crystal, and any on an element, but not those behind its hull of competing phases."]}}